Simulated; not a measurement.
{"material": "amorphous Zr₈₀Cu₂₀", "nominal_atomic_percent": {"Cu": 20.0, "Zr": 80.0}, "how_its_cells_were_made": "The learned potential PET-MAD-S 1.6 cooled 6 melts of about 100 atoms (starting temperature 1800 to 2000 K) at 14 to 45 K/ps, with its pressure corrected to DFT's, to 45% of their starting temperature, and then to 300 K in a few ps. VASP, in r²SCAN at one k-point, without spin, then relaxed each glass's atoms and volume at 0 K. So fast a quench leaves more disorder than a real glass has, and the composition may really crystallise or unmix.", "cell": "Number 2 of 6. One cell's values scatter about the glass's.", "atoms_in_the_cell": {"Cu": 20, "Zr": 80}, "structure": {"method": "A learned potential's quench, relaxed in r²SCAN by VASP.", "cubic_cell_side_angstrom": 12.794, "positions_angstrom": {"Cu": [[4.21, 12.24, 7.53], [1.05, 2.23, 5.36], [2.5, 5.11, 7.75], [4.02, 11.75, 3.65], [0.4, 5.42, 9.0], [8.44, 3.81, 6.1], [0.02, 10.92, 5.72], [11.88, 7.74, 2.08], [9.38, 7.58, 1.55], [7.7, 5.1, 8.44], [12.38, 0.58, 6.67], [11.55, 12.57, 1.12], [0.87, 7.12, 10.94], [2.55, 3.84, 12.4], [4.84, 4.73, 8.48], [12.63, 10.27, 0.11], [2.73, 10.79, 12.65], [6.5, 3.64, 10.21], [5.74, 4.8, 2.3], [9.91, 12.02, 2.99]], "Zr": [[2.97, 1.51, 3.34], [4.01, 11.87, 10.64], [6.26, 0.24, 8.96], [11.79, 4.67, 10.98], [10.29, 3.96, 8.3], [10.88, 2.12, 12.28], [2.99, 4.24, 2.17], [7.42, 7.11, 3.63], [0.62, 7.97, 8.31], [4.27, 9.37, 2.12], [8.12, 3.17, 0.4], [0.06, 3.77, 3.36], [2.86, 5.42, 10.41], [5.66, 10.01, 8.77], [10.29, 2.21, 2.46], [1.1, 2.64, 10.63], [10.94, 2.87, 5.47], [0.58, 5.37, 0.62], [3.73, 7.8, 8.9], [5.91, 6.32, 10.58], [7.32, 11.73, 6.43], [12.23, 10.18, 3.03], [7.18, 6.26, 0.67], [7.16, 11.11, 11.25], [1.62, 8.51, 0.85], [8.23, 0.06, 1.13], [11.05, 9.74, 10.55], [3.58, 2.5, 7.1], [8.83, 5.3, 11.0], [0.48, 12.49, 11.6], [4.46, 6.83, 3.79], [6.69, 2.71, 7.56], [7.07, 9.34, 1.21], [2.43, 10.17, 7.49], [10.44, 9.06, 7.01], [1.4, 6.69, 3.33], [0.63, 2.13, 0.99], [5.05, 11.91, 1.15], [8.25, 4.25, 3.36], [7.62, 8.95, 5.89], [11.45, 7.52, 12.3], [9.62, 9.25, 3.79], [5.84, 6.44, 6.63], [5.92, 1.89, 2.32], [2.18, 9.67, 4.16], [12.4, 0.49, 3.7], [12.23, 11.18, 8.38], [6.97, 11.26, 3.58], [10.71, 6.94, 9.21], [2.71, 7.23, 6.14], [10.03, 10.18, 0.79], [1.59, 9.7, 10.5], [8.46, 8.36, 11.52], [12.56, 8.27, 5.31], [1.68, 11.88, 1.89], [8.15, 1.39, 4.51], [8.96, 11.04, 8.73], [3.17, 1.21, 0.11], [4.11, 2.34, 10.01], [7.86, 7.89, 8.67], [9.31, 1.07, 7.47], [10.31, 5.01, 1.01], [5.19, 3.97, 12.57], [8.55, 2.01, 10.18], [2.06, 12.6, 5.61], [10.27, 11.85, 5.6], [0.56, 3.09, 7.69], [4.81, 9.6, 5.67], [4.02, 6.61, 0.43], [12.43, 5.55, 6.27], [1.79, 0.31, 8.71], [6.05, 1.09, 11.99], [9.92, 12.34, 11.34], [9.12, 6.38, 6.21], [11.62, 1.2, 9.43], [4.87, 9.09, 11.77], [5.26, 0.7, 5.33], [10.73, 6.02, 3.73], [5.67, 3.79, 4.87], [2.74, 4.4, 5.0]]}}, "density": {"method": "The volume that VASP's r²SCAN gave after the learned potential's quench.", "known_error": "Against 31 measured amorphous metals it was 3% high on average, and its root-mean-square error in a change was 9%.", "g_per_cm3": 6.79}, "resistivity": {"method": "Calculated by the Kubo–Greenwood formula, in r²SCAN without spin, by our plane-wave PAW DFT code, at 500 eV on a shifted 3×3×3 mesh. The formula's delta function is broadened to a half-width of 0.1 eV at 1/e of its height. The conductivity is averaged over the axes. The structure is VASP's relaxed one, with no thermal motion, so the temperature enters only by the Fermi function. Spin–orbit coupling, localisation beyond the cell, and a real sample's impurities, voids and surfaces are left out.", "known_error": "It narrowly missed our bar on 93 measured amorphous metals with under 40% of Mn, Fe and Co. It was about 10% low on average, and the root-mean-square error of the logarithm was 26% (32% among films), against 53% for one constant. By a split made afterwards, the 71 that are based on transition metals give 21% against 28%, with 83% of clearly different pairs in the right order, where our bar is 85%. All ten that measure over 300 µΩ cm came out at 0.4 to 0.7 of that. Only one of the 93 held nitrogen, and none was a boride or phosphide of an early transition metal.", "cautions": ["Some of these results are doubtful; see the notes after them."], "at_300_k_microohm_cm": 167.0, "at_other_broadenings_microohm_cm": {"0.05 eV": 178.0, "0.2 eV": 160.0, "0.4 eV": 152.0}, "notes_on_the_results": {"cautions": ["In this cell, the program found no broadening at which the conductivity is level at 300 K.", "Among the checked alloys that were calculated at 100 to 200 µΩ cm, one constant did as well as this method (22%), so a small difference from another such alloy may not be real."]}}, "density_of_states": {"method": "Our sums over the same levels, in r²SCAN without spin, by our plane-wave PAW DFT code, each broadened by exp(−x²/s²) with s = 0.15 eV, and counting both spins.", "known_error": "It wasn't checked against measurements. A measured Sommerfeld coefficient is larger than the bare one, by the electrons' coupling to vibrations and spins.", "at_the_fermi_level_per_ev_and_atom": 0.99}, "run_times": ["r²SCAN ground state and Kubo–Greenwood sums in our DFT code (100 atoms): 447 s on 16 vCPUs (AMD EPYC)."]}